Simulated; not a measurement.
{"property": "hyperfine couplings of a paramagnetic defect, as ESR and ENDOR would see them", "host": "4H-SiC", "formula": "SiC", "defect": "Al on a site of Si next to Cl on a site of C", "symbol": "Al_Si–Cl_C", "charge": 1, "spin_S": "1/2", "lies_on": "the hexagonal site of C and the hexagonal site of Si", "method": "Every coupling is calculated by DFT, and not measured, in the plane-wave PAW program VASP 6.6.1 (a patched build), with the tensors as in Szász, Hornos, Marsman and Gali (Phys. Rev. B 88, 075202). Each is under its method's name: the screened hybrid HSE06; DD-PBE0, an unscreened hybrid with a share of 1/ε∞ = 0.151 of exact exchange (with ε∞ from r²SCAN in our DFT code); the meta-GGA r²SCAN; or the GGA PBEsol. With less exact exchange a trapped carrier tends to spread further. The cell has 160 sites, on r²SCAN's lattice from our DFT code, with the Γ point alone, a cutoff of 400 eV and the PAW files Al_GW, C, Cl_GW and Si_GW. The starting structure and the spin came from an earlier search over sites, shapes and spins, in r²SCAN and HSE06 in our DFT code. HSE06 relaxed it at that spin, aiming at forces under 0.05 eV/Å. Each method was then made self-consistent at that one structure and spin, from HSE06's orbitals. To show the one k-point's error, which is probably smaller in the hybrids, PBEsol was also run on a 2×2×2 Monkhorst–Pack mesh. The contact term includes VASP's perturbative term for the core's polarisation at C, which VASP finds with a GGA's potential in every method. It leaves out the frozen core's polarisation at Al, Cl and Si. The calculation is scalar-relativistic, with no spin–orbit coupling, and so has no g shift and no orbital term. It has no vibrations either. Nuclear spins, moments and abundances are from EasySpin's table, after Stone (IAEA INDC(NDS)-0658 and 0650).", "lab_check": "For nuclei other than transition-metal guests' own, the method passed its check against 73 measured couplings of 45 centres: HSE06's median error in a coupling's size was 7%, with 65 within 30%. DD-PBE0's was 7%, r²SCAN's 10% and PBEsol's 19%. HSE06's median error in 16 measured quadrupole couplings' sizes was 8%, and 58 of 71 centres had the point group of their source's model. Signs weren't checked, and many of the measured values were read from abstracts or from others' tables. Another 8 measured centres have no finished calculation.", "known_error": "In tests in HSE06 on a few centres, the largest coupling of the atom with the most spin changed by up to 7% in a cell twice as large (5 centres, in SiC, AlN, Si₃N₄ and HfO₂), by up to 3% with a higher cutoff and finer grids (9 centres), and by under 1% when relaxed further (10). In the first two of those tests, weaker couplings changed by up to 11% and 6%. All of those were at the Γ point. For five more centres in smaller cells of InGaZnO₄, In₂O₃ and ZnO, three of them at a mean-value point, the higher cutoff and finer grids changed none by over 4%. In narrower gaps the spin reaches further, and the errors are larger: for Se⁺ in Si, in PBEsol, 512 sites on a mesh changed the nearest Si's coupling by about 20%, and a weaker one by over a factor of two. Each PAW file was tested on a few small radicals or free ions, against all-electron X2C in PySCF in the same functional, with the coupling's operator by our own code. Each isotope below has VASP's error in a for the worst test with s-like spin, and for the worst with pure p or d spin, whose a comes from polarisation alone, where there was such a test. Those errors are percentages of the all-electron HSE06 value, and a positive one lies on the side away from zero. With p or d spin, much of r²SCAN's and PBEsol's difference from HSE06 in a is this error in the core's treatment, so b and the atoms' spins compare the functionals more fairly. The field gradients weren't tested in that way. Quadrupole couplings of B, Zn, Ga, Ge and In may be somewhat off. Searching 61 defects again, with three times the random moves, found a lower state at 7 of their 183 stable charges (4%).", "definitions": "Couplings are for H = S·A·I, with the state's whole spin S, and include the sign of the isotope's magnetic moment. The isotropic part a is the contact term. The axial part b is half of the dipolar principal value of largest size, so an axial tensor has a + 2b along its axis and a − b across it. At g = 2, 28.0 MHz splits a line by 1 mT. Vzz is the electric field gradient's principal value of largest size, and η is |Vxx − Vyy|/|Vzz|. In the methods other than HSE06, b and Vzz are from the principal values whose axes lie nearest to HSE06's. An atom's spin is the net spin, in electrons, of all the space that is nearer to it than to any other atom, so a vacancy's is shared among its neighbours. The parts by angular momentum are those within its PAW sphere, which misses much of a diffuse orbital and can take in some of a neighbour's. Places are in Å from the defect's middle. They and the axes are in the Cartesian frame of the primitive cell below. A small v is a vacancy.", "notes": ["The quadrupole coupling of Al may be somewhat too small, through its PAW file."], "structure_in_HSE06": {"in_words": "One Al lies 0.37 Å from a 4-fold site of Si, with 3 C at 1.91 Å and 1 Cl at 2.30 Å. One Cl lies on a 4-fold site of C, with 3 Si at 2.24 to 2.48 Å and 1 Al at 2.30 Å. Those two atoms are 2.30 Å apart.", "atoms_as_element_x_y_z_spin": ["Al 0.00 0.00 -1.15 0.00", "Cl 0.00 0.00 1.15 0.02", "C 0.00 1.88 -1.46 0.00", "C 1.63 -0.94 -1.46 0.00", "C -1.64 -0.95 -1.46 0.00", "Si -1.84 -1.07 1.85 0.02", "Si 1.84 -1.07 1.85 0.02", "Si 0.00 2.35 1.94 0.31"]}, "spin_on_all_atoms_by_element": {"HSE06": {"Al": 0.0, "C": 0.27, "Cl": 0.02, "Si": 0.71}, "DD-PBE0": {"Al": 0.0, "C": 0.27, "Cl": 0.02, "Si": 0.71}, "r²SCAN": {"Al": 0.0, "C": 0.27, "Cl": 0.02, "Si": 0.71}, "PBEsol": {"Al": 0.0, "C": 0.29, "Cl": 0.02, "Si": 0.69}, "PBEsol on the mesh": {"Al": 0.0, "C": 0.31, "Cl": 0.02, "Si": 0.67}}, "isotopes": {"³⁵Cl": {"I": "3/2", "γ/2π_MHz/T": 4.177, "Q_barn": -0.0817, "natural_abundance_percent": 75.78, "tests_on_radicals": {"with s-like spin": {"all_electron_a_in_HSE06_MHz": 75.1, "VASP's_error_percent": {"HSE06": 2, "r²SCAN": -10, "PBEsol": 9}}, "with pure p spin": {"all_electron_a_in_HSE06_MHz": -17.0, "VASP's_error_percent": {"HSE06": -28, "r²SCAN": 82, "PBEsol": -97}}, "VASP's_error_in_b_in_HSE06_percent": 0}}, "²⁷Al": {"I": "5/2", "γ/2π_MHz/T": 11.103, "Q_barn": 0.1466, "natural_abundance_percent": 100.0, "tests_on_radicals": {"with s-like spin": {"all_electron_a_in_HSE06_MHz": 640, "VASP's_error_percent": {"HSE06": -1, "r²SCAN": -5, "PBEsol": 0}}, "with pure p spin": {"all_electron_a_in_HSE06_MHz": -118, "VASP's_error_percent": {"HSE06": 4, "r²SCAN": 11, "PBEsol": -4}}, "VASP's_error_in_b_in_HSE06_percent": 0}}, "²⁹Si": {"I": "1/2", "γ/2π_MHz/T": -8.465, "natural_abundance_percent": 4.6832, "tests_on_radicals": {"with s-like spin": {"all_electron_a_in_HSE06_MHz": -416, "VASP's_error_percent": {"HSE06": 1, "r²SCAN": -5, "PBEsol": 2}}, "with pure p spin": {"all_electron_a_in_HSE06_MHz": -145, "VASP's_error_percent": {"HSE06": 3, "r²SCAN": -15, "PBEsol": 8}}, "VASP's_error_in_b_in_HSE06_percent": -1}}, "¹³C": {"I": "1/2", "γ/2π_MHz/T": 10.708, "natural_abundance_percent": 1.07, "tests_on_radicals": {"with s-like spin": {"all_electron_a_in_HSE06_MHz": 288, "VASP's_error_percent": {"HSE06": 1, "r²SCAN": 9, "PBEsol": 5}}, "with pure p spin": {"all_electron_a_in_HSE06_MHz": 83.2, "VASP's_error_percent": {"HSE06": 5, "r²SCAN": 40, "PBEsol": 19}}, "VASP's_error_in_b_in_HSE06_percent": 3}}}, "about_the_shells": "No symmetry was imposed on the runs. The approximate point group has those of the crystal's operations that keep the nearby atoms within 0.07 Å (0.2 Å in a flexible network, if its bonds match), and the main spins and their couplings within 15%, in HSE06 or on a mesh if one was run. Spins and tensors are averaged over it, since the supercell and its k-point often have less symmetry than the defect. Where they split like nuclei by more than that, the group found is too low. A shell is the nuclei of one element that lie about as far from the defect's middle and whose principal values match within about 5% of the largest, by symmetry or by chance. Its values are their mean, and its place, neighbours and axis are those of one of them. Only the defect's own atoms, those with the most spin and the most strongly coupled are given, and none that lies nearly as close to the defect's image in the next cell. The values are for one frozen structure, whose spin can be gathered on fewer atoms than ESR finds. A real centre that hops or tunnels between like distortions shows their average, and one on another of the host's sites may differ.", "approximate_point_group": "Cs", "shells": [{"nucleus": "³⁵Cl", "count": 1, "role": "the defect's own", "place_Å": "0.00 0.00 1.15", "from_the_nearest_atom_with_the_most_spin_Å": 2.48, "neighbours": "3 Si at 2.24 to 2.48 Å and 1 Al at 2.30 Å", "spin_on_each_atom": {"HSE06": 0.021, "DD-PBE0": 0.021, "r²SCAN": 0.02, "PBEsol": 0.022, "PBEsol on the mesh": 0.021}, "spin_in_its_sphere_in_HSE06": {"s": 0.007, "p": 0.005, "d": 0.003}, "isotropic_a_MHz": {"HSE06": 68.3, "DD-PBE0": 71.6, "r²SCAN": 65.4, "PBEsol": 78.0, "PBEsol on the mesh": 68.8}, "axial_b_MHz": {"HSE06": 1.91, "DD-PBE0": 1.92, "r²SCAN": 1.84, "PBEsol": 1.9, "PBEsol on the mesh": 1.78}, "principal_values_in_HSE06_MHz": [72.1, 66.7, 66.0], "axis_of_b_in_HSE06": "0.00 0.42 0.91", "quadrupole_coupling_eQVzz/h_MHz": {"HSE06": 12.5, "DD-PBE0": 12.2, "r²SCAN": 12.1, "PBEsol": 11.4, "PBEsol on the mesh": 11.6}, "η_in_HSE06": 0.86}, {"nucleus": "²⁷Al", "count": 1, "role": "the defect's own", "place_Å": "0.00 0.00 -1.15", "from_the_nearest_atom_with_the_most_spin_Å": 3.88, "neighbours": "3 C at 1.91 Å and 1 Cl at 2.30 Å", "spin_on_each_atom": {"HSE06": 0.0, "DD-PBE0": 0.0, "r²SCAN": 0.0, "PBEsol": 0.0, "PBEsol on the mesh": 0.0}, "isotropic_a_MHz": {"HSE06": 0.72, "DD-PBE0": 0.9, "r²SCAN": 0.8, "PBEsol": 1.51, "PBEsol on the mesh": 0.64}, "axial_b_MHz": {"HSE06": 0.11, "DD-PBE0": 0.11, "r²SCAN": 0.11, "PBEsol": 0.1, "PBEsol on the mesh": 0.1}, "principal_values_in_HSE06_MHz": [0.94, 0.63, 0.6], "axis_of_b_in_HSE06": "0.00 0.65 0.76", "quadrupole_coupling_eQVzz/h_MHz": {"HSE06": 29.4, "DD-PBE0": 29.0, "r²SCAN": 28.4, "PBEsol": 28.1, "PBEsol on the mesh": 28.1}, "η_in_HSE06": 0.02}, {"nucleus": "²⁹Si", "count": 1, "role": "the one with the most spin in HSE06", "place_Å": "0.00 2.35 1.94", "neighbours": "3 C at 1.83 Å, 1 Cl at 2.48 Å and 3 Si at 2.62 to 2.64 Å", "spin_on_each_atom": {"HSE06": 0.309, "DD-PBE0": 0.291, "r²SCAN": 0.309, "PBEsol": 0.24, "PBEsol on the mesh": 0.249}, "spin_in_its_sphere_in_HSE06": {"s": 0.015, "p": 0.132, "d": 0.013}, "isotropic_a_MHz": {"HSE06": -112, "DD-PBE0": -101, "r²SCAN": -129, "PBEsol": -82.8, "PBEsol on the mesh": -87.9}, "axial_b_MHz": {"HSE06": -44.9, "DD-PBE0": -42.5, "r²SCAN": -43.7, "PBEsol": -35.8, "PBEsol on the mesh": -37.1}, "principal_values_in_HSE06_MHz": [-202, -67.0, -66.9], "axis_of_b_in_HSE06": "0.00 0.94 0.34"}, {"nucleus": "¹³C", "count": 1, "place_Å": "0.00 1.77 3.68", "from_the_nearest_atom_with_the_most_spin_Å": 1.83, "neighbours": "4 Si at 1.83 to 1.91 Å", "spin_on_each_atom": {"HSE06": 0.028, "DD-PBE0": 0.027, "r²SCAN": 0.026, "PBEsol": 0.026, "PBEsol on the mesh": 0.028}, "spin_in_its_sphere_in_HSE06": {"s": 0.004, "p": 0.002}, "isotropic_a_MHz": {"HSE06": 27.8, "DD-PBE0": 27.2, "r²SCAN": 30.8, "PBEsol": 25.0, "PBEsol on the mesh": 22.3}, "core's_part_of_a_in_HSE06_MHz": 0.37, "axial_b_MHz": {"HSE06": 1.5, "DD-PBE0": 1.41, "r²SCAN": 1.51, "PBEsol": 1.24, "PBEsol on the mesh": 1.43}, "principal_values_in_HSE06_MHz": [30.8, 26.4, 26.2], "axis_of_b_in_HSE06": "0.00 0.97 -0.22"}, {"nucleus": "²⁹Si", "count": 2, "place_Å": "-1.54 4.47 1.75", "from_the_nearest_atom_with_the_most_spin_Å": 2.62, "neighbours": "4 C at 1.88 to 1.90 Å and 1 Si at 2.62 Å", "spin_on_each_atom": {"HSE06": 0.051, "DD-PBE0": 0.049, "r²SCAN": 0.049, "PBEsol": 0.043, "PBEsol on the mesh": 0.043}, "spin_in_its_sphere_in_HSE06": {"s": 0.003, "p": 0.002, "d": 0.013}, "isotropic_a_MHz": {"HSE06": -25.9, "DD-PBE0": -26.3, "PBEsol": -27.7, "PBEsol on the mesh": -21.7}, "axial_b_MHz": {"HSE06": -1.07, "DD-PBE0": -1.08, "r²SCAN": -0.96, "PBEsol": -1.08, "PBEsol on the mesh": -1.05}, "principal_values_in_HSE06_MHz": [-28.1, -25.0, -24.7], "axis_of_b_in_HSE06": "0.88 -0.10 0.47"}, {"nucleus": "¹³C", "count": 1, "place_Å": "-0.01 3.56 6.16", "from_the_nearest_atom_with_the_most_spin_Å": 4.39, "neighbours": "4 Si at 1.88 to 1.89 Å", "spin_on_each_atom": {"HSE06": 0.015, "DD-PBE0": 0.015, "r²SCAN": 0.015, "PBEsol": 0.014, "PBEsol on the mesh": 0.015}, "spin_in_its_sphere_in_HSE06": {"s": 0.003, "p": 0.008}, "isotropic_a_MHz": {"HSE06": 23.2, "DD-PBE0": 22.6, "r²SCAN": 23.1, "PBEsol": 21.1, "PBEsol on the mesh": 20.3}, "core's_part_of_a_in_HSE06_MHz": -0.97, "axial_b_MHz": {"HSE06": 1.44, "DD-PBE0": 1.4, "r²SCAN": 1.43, "PBEsol": 1.27, "PBEsol on the mesh": 1.51}, "principal_values_in_HSE06_MHz": [26.1, 21.8, 21.8], "axis_of_b_in_HSE06": "0.00 0.06 1.00"}, {"nucleus": "¹³C", "count": 2, "place_Å": "-3.08 5.33 1.11", "from_the_nearest_atom_with_the_most_spin_Å": 4.37, "neighbours": "4 Si at 1.86 to 1.90 Å", "spin_on_each_atom": {"HSE06": 0.013, "DD-PBE0": 0.013, "r²SCAN": 0.013, "PBEsol": 0.012, "PBEsol on the mesh": 0.014}, "spin_in_its_sphere_in_HSE06": {"s": 0.004, "p": 0.005}, "isotropic_a_MHz": {"HSE06": 23.5, "DD-PBE0": 23.7, "r²SCAN": 23.3, "PBEsol": 23.8, "PBEsol on the mesh": 20.5}, "core's_part_of_a_in_HSE06_MHz": -0.51, "axial_b_MHz": {"HSE06": 1.1, "DD-PBE0": 1.05, "r²SCAN": 1.09, "PBEsol": 0.92, "PBEsol on the mesh": 1.13}, "principal_values_in_HSE06_MHz": [25.7, 22.4, 22.3], "axis_of_b_in_HSE06": "0.69 -0.41 0.60"}, {"nucleus": "²⁹Si", "count": 1, "caution": "Some of these results are doubtful; see the notes after them.", "place_Å": "0.00 3.59 4.27", "from_the_nearest_atom_with_the_most_spin_Å": 2.64, "neighbours": "4 C at 1.89 to 1.91 Å and 1 Si at 2.64 Å", "spin_on_each_atom": {"HSE06": 0.053, "DD-PBE0": 0.051, "r²SCAN": 0.051, "PBEsol": 0.045, "PBEsol on the mesh": 0.046}, "spin_in_its_sphere_in_HSE06": {"p": 0.001, "d": 0.014}, "isotropic_a_MHz": {"HSE06": -0.1, "DD-PBE0": 0.14, "r²SCAN": 2.78, "PBEsol": -1.03, "PBEsol on the mesh": -3.29}, "axial_b_MHz": {"HSE06": -1.36, "DD-PBE0": -1.39, "r²SCAN": -1.24, "PBEsol": -1.42, "PBEsol on the mesh": -1.3}, "principal_values_in_HSE06_MHz": [-2.81, 1.28, 1.24], "axis_of_b_in_HSE06": "0.00 -0.12 0.99", "notes_on_the_results": {"caution": ["Between the one k-point and the mesh, PBEsol differs by over a third in this shell's largest hyperfine coupling, so every method is rough there."]}}], "agreement_between_methods": {"about": "Each is against HSE06. The overlap is 1 − Σ|s − s′|/Σ(|s| + |s′|) over all atoms, and is 1 where their spins are the same. The counts and the mean are over the shells above that have a principal value of 5 MHz or more in HSE06, and the mean is of the changes' sizes, in the principal value whose axis lies nearest to that of HSE06's largest.", "DD-PBE0": {"overlap_of_the_atoms'_spins": 0.97, "shells_with_the_same_sign_of_a": "6 of 6", "same_strongest_shell": true, "mean_change_in_the_largest_principal_value_percent": 3}, "r²SCAN": {"overlap_of_the_atoms'_spins": 0.98, "shells_with_the_same_sign_of_a": "6 of 6", "same_strongest_shell": true, "mean_change_in_the_largest_principal_value_percent": 6}, "PBEsol": {"overlap_of_the_atoms'_spins": 0.89, "shells_with_the_same_sign_of_a": "6 of 6", "same_strongest_shell": true, "mean_change_in_the_largest_principal_value_percent": 11}}, "host_crystal": {"space_group": "P6_3mc", "primitive_cell_Å": ["3.0779 0.0000 0.0000", "-1.5390 2.6655 0.0000", "0.0000 0.0000 10.0772"], "supercell_matrix": [[0, 4, 0], [2, -1, -1], [-5, -2, 0]], "nearest_image_Å": 12.3}, "run_times": ["a rough start in PBEsol or PBEsol+U, an HSE06 relaxation, and the couplings in HSE06 and then in the three other methods, and in PBEsol on a mesh, in VASP (160 atoms): 4,047 s on 16 vCPUs (AMD EPYC)."]}